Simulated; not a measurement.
{"formula": "AcMnAsO6", "space_group": "P312", "property": "refractive index and optical absorption", "method": {"name": "r²SCAN+U by independent particles, moved to HSE06's gap, without excitons, local fields, phonons or spin–orbit coupling", "program": "dft", "known_error": "We have no test on magnets, and in our tests on 54 other crystals with direct gaps over 1.2 eV, it missed the refractive index measured below the gap by 3% on average."}, "notes": ["In a magnet one shift for all transitions is crude, and those within an ion's own shell, which colour many such crystals, are missing.", "The onsets share the error of HSE06's gap. In our tests on 44 magnetic insulators of 3d metals, HSE06 missed the measured gap, mostly an edge of absorption, by 0.7 eV on average, and was usually too wide.", "The remaining notes are on the crystal's structure and ground state.", "In our tests on oxides, the gap in r²SCAN with a U missed measured ones by 0.5 eV on average, and was about as often too wide as too narrow.", "r²SCAN+U can choose the wrong magnetic order, or give one to a crystal that really has none."], "caution": "Some of these results are doubtful; see the notes after them.", "structure": {"cell": {"a": 4.971, "c": 5.39}, "sites": [["Mn", "1a", 0, 0, 0], ["Ac", "1d", "1/3", "2/3", 0.5], ["As", "1e", "2/3", "1/3", 0], ["O", "6l", 0.343, 0.0553, 0.8057]], "relaxed_in": "r²SCAN+U (U = 1.7 eV on Mn)", "starting_structure": "a calculated one from the Alexandria database"}, "values": {"refractive_index_at_long_wavelengths": 2.05, "electronic_permittivity": 4.19, "refractive_index_at_589_nm": 2.11, "refractive_index_at_589_nm_by_polarisation": {"across c": 2.14, "along c": 2.04}, "birefringence_at_long_wavelengths": 0.077, "birefringence_at_589_nm": 0.094, "abbe_number": 24, "onset_of_direct_absorption_at_1_per_μm_eV": 4.33, "onset_above_band_gap_eV": 0.07, "onset_of_direct_absorption_at_10_per_μm_eV": 4.41, "direct_absorption_at_589_nm_per_μm": 0, "efficiency_of_an_ideal_solar_cell_0.5_μm_thick_by_direct_absorption_percent": 0.0}, "ground_state": {"method": "r²SCAN+U", "program": "dft", "energy_above_hull_meV_per_atom": 41, "magnetic_order": "antiferromagnetic"}, "notes_on_the_results": {"notes": ["Every transition is moved up by 1.23 eV, which makes the least direct gap 4.33 eV, as in HSE06. The band gap in HSE06 is 4.26 eV, and without phonons nothing is absorbed between the two.", "The transition across r²SCAN+U's least direct gap is weak: its Kane energy 2|p|²/m is 0.11 eV, as a mean over polarisations (0.07 across c and 0.17 along c). The first transition at that point whose mean Kane energy is 1 eV or more lies 2.55 eV higher. But absorption is strong just above that gap, so the transition across the least direct gap doesn't describe the edge.", "The polarisations' onsets lie close together: their spread, from where one reaches 1 per μm to where all do, is 0.02 eV.", "Up to 11 eV, the mean ε₂, smoothed by 0.1 eV, has peaks of 3.8 at 5.1 eV, 4.2 at 6.8 eV, 3.1 at 9.2 eV and 3.2 at 10.1 eV.", "The order of its spins splits polarisations that the given structure makes alike, so the spread of the onsets is unsure, and the birefringence may owe something to that order."]}, "run_times": {"this_property": ["HSE06 single point with band energies (18 atoms, 24 k-points, bands at 6 k-points, spin-polarised): 84 s on 32 vCPUs (Intel Xeon).", "r²SCAN+U single point with independent-particle optics, 2 runs (18 atoms, 224 k-points, spin-polarised): 1.7 min (1 k-point for the optics, 62 empty bands) and 29 min (86 empty bands, k·p interpolation between the k-points) on 16 vCPUs (AMD EPYC).", "Together these used 8.8 vCPU-hours."]}}